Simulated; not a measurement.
{"formula": "BaMg2PtGa", "space_group": "P4/mmm", "property": "orbital make-up of the electronic states", "method": {"name": "r²SCAN, with Löwdin's projections of the states", "program": "our DFT code", "known_error": "In our tests on 61 crystals, our DFT code and VASP agreed within 0.05 eV on a centre and 1 point on a share nine times in ten, but another choice of orbitals often changes a share by 10 to 60% of itself, and typically moves a centre by 0.1 eV, or by 0.3 for an early metal's d and 0.7 for a metal's p."}, "notes": ["Our DFT code projects the states on free atoms' orbitals, made orthogonal by Löwdin's method, and our own script averages over energy, so counts and shares are approximate.", "A shell's centre is the mean energy of the middle 80% of its filled states, over all its element's atoms, and its marks are the means around their 10% and 90% points. Its count includes its share of the bonds, so a formally empty shell has one too.", "Energies are from the Fermi level, and states are counted down to −12 eV, or −17 for Ba 5p, Ga 4s and Ga 4p. A shell may have gaps between its marks, so its centre is a mean and needn't be a level. Weight in a distant band can pull a mark far out, and the centre too.", "Densities of states are of both spins, and are converged to about 5%, except beside narrow peaks and in dips. Those at the Fermi level are averaged over about 0.1 eV, so beside a steep edge they take in its tail.", "The rest of the states lies in shells that aren't named, such as most elements' outer s, or in no orbital, as between the atoms. Most metals' empty p shells aren't projected on, so their neighbours' counts and shares take in part of that weight.", "The empty d shell of Ba is projected on for the shares, and not for the counts.", "The d shell of Ba is wide enough to take in part of the neighbours' states, so its weight at the Fermi level can be too high.", "These states are calculated without spin–orbit coupling, which would split Ba 5p and Pt 5d.", "The remaining notes are on the crystal's structure and ground state.", "r²SCAN can give a metal moments that are too large, or that the real one lacks, and can choose the wrong order."], "structure": {"cell": {"a": 5.115, "c": 4.88}, "sites": [["Ba", "1a", 0, 0, 0], ["Mg", "2e", 0, 0.5, 0.5], ["Pt", "1d", 0.5, 0.5, 0.5], ["Ga", "1c", 0.5, 0.5, 0]], "relaxed_in": "r²SCAN", "starting_structure": "a calculated one from the Alexandria database"}, "values": {"filled_shells": {"Ba 5p": {"electrons_per_atom": 6.0, "centre_eV": -14.34, "lower_mark_eV": -14.5, "upper_mark_eV": -14.2}, "Pt 5d": {"electrons_per_atom": 9.3, "centre_eV": -4.05, "lower_mark_eV": -4.7, "upper_mark_eV": -3.4}, "Ga 4s": {"electrons_per_atom": 1.5, "centre_eV": -6.54, "lower_mark_eV": -8.1, "upper_mark_eV": -3.1}, "Ga 4p": {"electrons_per_atom": 2.9, "centre_eV": -2.55, "lower_mark_eV": -5.4, "upper_mark_eV": -0.7}}, "states_at_the_fermi_level_per_eV_per_atom": 0.27, "mean_states_per_eV_per_atom_in_ranges_from_the_fermi_level": {"−1.5 to 0 eV": 0.37, "−0.3 to 0 eV": 0.23, "0 to 0.3 eV": 0.43, "0 to 1.5 eV": 0.45}, "shares_at_the_fermi_level_percent": {"Ba 5d": 47, "Ga 4p": 21, "Pt 5d": 11, "Ga 4s": 1, "the rest": 20}, "states_at_the_fermi_level_per_eV_per_atom_of_its_element": {"Ba 5d": 0.64, "Pt 5d": 0.15, "Ga 4s": 0.015, "Ga 4p": 0.28}}, "ground_state": {"method": "r²SCAN", "program": "our DFT code", "energy_above_hull_meV_per_atom": 83, "magnetic_order": "ferromagnetic"}, "notes_on_the_results": {"notes": ["Within 1.5 eV of the Fermi level the density of states, per eV and atom and averaged over about 0.1 eV, is highest (0.64) at the upper end of that range. Within 1.5 eV of the Fermi level it is lowest (0.20) at −0.10 eV."]}, "run_times": {"this_property": ["Our DFT code, r²SCAN single point with density of states, 2 runs (5 atoms, 7×7×7 k-mesh, 2,366-point k-mesh for the density of states, spin-polarised): 11 s each on 16 vCPUs (AMD EPYC).", "Of these, the runs added for the analysis of the shells (methods run: r²SCAN) used 2.9 vCPU-minutes.", "Of these, the runs added for the analysis of the Fermi level (methods run: r²SCAN) used 2.9 vCPU-minutes.", "A calculation may also rest on runs that weren't added for it."]}}